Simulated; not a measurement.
{"formula": "Ga2MoO6", "space_group": "P4_2/mnm", "property": "large polarons", "method": {"name": "r²SCAN, by Fröhlich's model and Feynman's solution of it, from the band masses, the Born charges and the vibrations at Γ", "program": "dft", "known_error": "In our tests on six simple semiconductors and halides, the electrons' coupling lay within 20% of the value that follows from measurements in five (listed by Devreese, arXiv:cond-mat/0004497) and was half of it in CuCl (whose measured phonon we took from memory), and holes, edges of d or f bands and compounds of Pb, Bi or Po weren't tested."}, "notes": ["Masses are in electron masses, at the polar phonons' energy from each band edge, and α is the Fröhlich coupling. The model leaves out short-range forces, which can trap a carrier whatever its α."], "caution": "Some of these results are doubtful; see the notes after them.", "values": {"electron_frohlich_coupling": 1.97, "electron_polaron_binding_meV": 141, "electron_polaron_mass_m_e": 1.1, "hole_frohlich_coupling": 2.86, "hole_polaron_binding_meV": 211, "hole_polaron_mass_m_e": 3.2, "mean_longitudinal_polar_phonon_meV": 71}, "structure": {"cell": {"a": 4.58, "c": 8.853}, "sites": [["Ga", "4e", 0, 0, 0.3364], ["Mo", "2a", 0, 0, 0], ["O", "4f", 0.2986, 0.2986, 0], ["O", "8j", 0.3041, 0.3041, 0.3393]], "relaxed_in": "r²SCAN", "starting_structure": "a calculated one from the Alexandria database"}, "ground_state": {"method": "r²SCAN", "program": "dft", "energy_above_hull_meV_per_atom": 72, "magnetic_order": "none"}, "notes_on_the_results": {"notes": ["ε∞ is 5.99 and ε₀ is 48.5, and 1/ε∞ − 1/ε₀, as a mean over directions, is 0.147. The longitudinal polar modes that screen most lie between 51 and 97 meV.", "Electrons, at Γ: the conductivity mass is 0.71, and α uses ⟨√m⟩² = 0.79. Summed over the polar modes, α is 1.97, and with a mean phonon of 70 meV the length √(ħ/2mω) is 8.3 Å. The polaron is bound by 141 meV, and its mass is 1.1. By direction and band, the masses run from about 0.39 to 1.3 or more, so one mass stands for them only roughly.", "Holes, at Γ: the conductivity mass is 1.7, and α uses ⟨√m⟩² = 1.8. Summed over the polar modes, α is 2.86, and with a mean phonon of 71 meV the length √(ħ/2mω) is 5.5 Å. The polaron is bound by 211 meV, and its mass is 3.2. So heavy a carrier, with so short a length, may really be a small polaron, which this model doesn't describe.", "With so narrow a calculated gap, ε∞ and a light band's mass can be far off, and the polarons' values with them.", "The remaining notes are on the crystal's structure and ground state.", "At its size, the gap in r²SCAN is typically 20 to 40% too narrow, by our tests, and can be under half the real one."]}, "run_times": {"this_property": ["r²SCAN DFPT Γ-point phonons, permittivity and Born charges with their ground state (18 atoms, 128 k-points, further k-points of its own for the field's response): 6 s on one H100 GPU.", "r²SCAN DFPT Γ-point phonons with their ground state (18 atoms, 486 k-points): 2.9 min on 16 vCPUs (Intel Xeon).", "r²SCAN single point with band energies (18 atoms, 75 k-points, bands at 49 k-points): 17 s on 4 vCPUs (AMD EPYC).", "Together these used 48 vCPU-minutes and 6 s of an H100."]}}